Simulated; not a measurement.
{"film": "Ir", "face": "Ir(100)", "precursor": "Ir(C2H4)2Cp", "co_reactants": ["O2", "H2"], "abbreviations": {"CpH": "cyclopentadiene, C5H6", "Cp": "cyclopentadienyl, C5H5"}, "about": "A calculated cycle of thermal atomic layer deposition (ALD), in growth on one face of the film itself, so it says nothing of nucleation on another material. Its values are calculated, and use a measurement only where they say so. The precursor and the process may never have been tried, and volatility wasn't calculated. * marks an adsorbed species, (g) a gas and (s) a solid. Formulas show which atoms are joined, and no multiple bonds.", "caveat": "In rev-vdW-DF2's tests of this slab with Cl, CO and an adatom, a finer k-mesh than the energies' moved an energy of adsorption by up to 0.009 eV (0.5%), a wider cell (where the site was the same) by 0.02 eV (0.9%), and more held layers by 0.06 eV (3.3%), where the percentages are of those energies' mean size. This face is as it was cut. A real clean Ir(100) takes on a denser, nearly hexagonal top layer, which many adsorbates undo, and which wasn't calculated.", "series": ["Thermal ALD on Ir(100) with O2 and then H2, in which the metal's precursor changes", "Thermal ALD on Ir(100) from Ir(C2H4)2Cp, in which the co-reactant changes", "Thermal ALD from Ir(C2H4)2Cp and O2 and then H2, in which the film or its face changes"], "conditions": "Ir(C2H4)2Cp at 10 Pa for 2 s, then O2 at 100 Pa for 10 s, then H2 at 100 Pa for 10 s, each followed by 5 s in vacuum.", "method": {"slab": "The slab was cut from the crystal at rev-vdW-DF2's lattice (a = 3.859 Å), and is 7.7 Å thick, with its lowest 60% of atoms held. In rev-vdW-DF2 its surface energy is 22% above that of the lowest face that was tried, (111).", "dft": "Plane-wave PAW DFT in our DFT code. Each adsorbed fragment and each step was calculated alone on a slab about 11 to 14 Å wide. Learned potentials proposed poses and paths, and rev-vdW-DF2 gave the structures and the adsorbates' harmonic vibrations. r²SCAN+rVV10, optB88-vdW and RPBE are single points on those. optB88-vdW is close kin to rev-vdW-DF2, so their agreement shows little. RPBE has no dispersion, and can leave a molecule unbound on those structures, which acts as a false barrier to its landing, so its kinetics means little for bulky precursors.", "network": "The steps were listed by rule: the loss of each ligand, the scissions of small fragments, chosen transfers of H and of ligands, and the ways to volatile products. A step outside that list may be faster. A metal complex or silane that any of our cycles doses is taken only in the pose in which it lands, even where a step makes it on the face. Some have a form that is lower by 0.2 to about 2 eV, so such a step can be far too slow. A larger ligand breaks down only by the one or two routes that a rough search with the learned potential PET-MAD found easiest, and takes H in one order. That choice matters: for one Ru precursor, adding other cycles' carbon fragments cut the growth 7 to 600 times, and the precursor's own deposition thousands of times.", "rates": "Harmonic transition-state theory, on the adsorbates' own modes less a saddle's lowest, with those under 50 cm⁻¹ raised to that, and ideal gases with their full entropy. There's no tunnelling, and equivalent paths count once. Diffusion and a molecule's landing in its adsorbed state are assumed to have no barrier. An atom joins or leaves a solid, with no barrier, as a bare adatom. On a flat face a lone one usually lies well above the solid, so the last ligand may leave more easily at a real step or island. A metal atom can also do so with one of the face's O, as at a kink, and in a further run with one halogen. Either can give etching, which may or may not be real. Where DFT's layers of a compound film's own elements, or of Al or Zn, gather into islands, atoms also pass straight between those and the solids, which can speed etching as well as growth, though a step's values are a lone adatom's. Other atoms first have to leave theirs.", "simulation": "Our own mean-field rate equations, with 15 sites a nm² and nothing fitted to measurements, ran from the clean face for up to 100 cycles. Residues can go on building up for thousands, so even a growth that isn't marked as still changing may later fall, or stop. By-products never return, one with a metal, Si or B but no C or H leaves no faster than its vapour pressure in that functional allows (where it isn't also a reactant, and the calculated solids and 100 Pa of O2 can make it up; RPBE's is often many powers of ten above the others', and can give false etching), and the face keeps its structure. In a cycle, residues stay on top and block the face, and a solid that their chemical potentials favour is only noted. The precursor was also run by itself, on the steps that all its cycles on this face share, and once more with its metal's carbides, nitrides, oxides and phosphides free to grow and one atomic layer of the film within reach. Any carbon of its own can also become graphite, with no barrier, in a third such run, and in no other. In those three its own O, and its N except on a nitride, are crowded as its other fragments are. No other solid has a surface of its own, so the model can miss the growth of an oxide that ends a real window. The cycles ended sooner only where they repeated exactly, or were very slow to integrate. Any others are marked as still changing if their deposit varied by over 5% plus 0.005 atoms a nm² in the last 30, unless they swing. A swing's mean can depend on the time steps. Bare foreign adatoms that are under 1e-20 a site name no solid, unless the face also holds islands of them, or bare carbon chains.", "crowding": "A fragment's binding weakens as in DFT's layers of it, or of one with the same two or more atoms other than H, and steeply beyond the densest, which a small cell can make too sharp for a large ligand. Any other, and NH3, is raised by the layer's spreading pressure times its van der Waals footprint, and if it's volatile by at most its binding. Any attraction in DFT's layers is left out, unless single atoms gather into islands. A gas with a calculated vapour pressure counts as volatile above 1e-4 Pa, a sharp switch that can itself start or stop the growth. Only this cycle's own layers lend their curves, so another cycle on this face may crowd the same fragment differently. A molecule that may lie on top of the layer takes almost no room, so one that evaporates slowly can pile up past a layer. A metal complex's saddle is raised as its reactants are, and any other by the mean of its two sides. There are no hydrogen bonds between unlike species, so NH3 and H2O are hindered too much. In 5678 of our rev-vdW-DF2 calculations of a fragment or a saddle in a layer of another, made after this rule was chosen, the mean rise was 0.52 eV, and 0.80 eV by this rule, whose mean error was 0.50 eV (77% of the rises' mean size). 40% of those layers were of O, CO, Cl or F, and 75% on pure metals. A full layer can jam, since a step's products need their whole size in it, which can give a false lack of growth. Growth can be very sensitive to those sizes: making one residue 7% smaller cut one cycle's a hundredfold, and giving fragments that differ only in H their own sizes, in place of one, moved some onsets by over 200 K, in several functionals alike. The model also assumes that H crowds only H, that bare metal atoms crowd only each other, that a co-reactant's own O, N, halogen, Si, B, Al or Zn species crowd only each other (but for O beside a halide or oxide precursor), and that all the rest crowd each other. In DFT's layers those groups do crowd each other. The assumption stands in for a real layer's defects and for reactions on top of it, so the groups' amounts can add up to more than a real face holds. One further run has a single group. Where a layer was calculated in two cells, and its lone fragment binds more strongly in the wider one than in the narrower, that gain is left out, as is any smaller repulsion."}, "checks_against_measurements": ["This model missed our pass mark against published processes (70% of each outcome right, and temperatures within 50 K, better than guessing their median and 75% in order). So did an earlier version, whose cases guided its changes. It ran at its own doses, on flat faces, and is fitted to no case, but wasn't built blind to any. Growth counted, self-limited or not, at any temperature that the paper tried, unless one foreign solid stayed favoured. The figures are rev-vdW-DF2's. Its new cases are too few for a pass. Of 6 processes that grew the metal, it grew it in 3, but all of those are just old cases with one more dose. In 6 that grew an oxide or a nitride, it grew no metal, but nothing else either. For 7 precursors, its temperatures of decomposition were a mean 219 K from the published ones (42% of the absolute temperature; +162 K with its sign), or 120 K (23%; +40 K) if their carbon can become graphite, against 85 K for guessing their median. Many of the published ones are only upper bounds, and one is disputed. On the old cases, which are no test of the changes, it grew the metal in 19 of the 24 that did (RPBE in 4, and rev-vdW-DF2 in 2 if every adsorbate crowds every other), and wrongly in 3 of the 11 that didn't. It was off by 78 K (16%; +58 K) in 18 lowest reported temperatures of growth, against 47 K for guessing, and by 267 K (50%; +255 K) in 8 of decomposition, or 126 K (24%; +37 K) with graphite, against 86 K. Temperatures outside 50 to 650 °C count as those ends, and without graphite 9 of the 15 precursors didn't decompose below 650 °C. Most of the processes that grew the metal burn the ligands of Ru, Rh or Ir, and none confirms the model's growth from a chloride, or of a silicide or an aluminide.", "The model also missed our pass mark on published processes for Co, Cu, Ni, Pt, W and four nitrides, with no silicide or aluminide among them. They were listed beforehand, but the model was then changed after runs on closely related cycles, and a few weren't calculated. In rev-vdW-DF2 it grew the metal in 13 of 15 that did (7 if every adsorbate crowds every other, and 4 in RPBE), though two of those were only a Cu precursor's own decomposition. The count stayed at 13 until more of nitrogen's steps were added, which made it 14, but that came after these results had been seen, so the gain is no test. It grew the metal in just 2 of 12 more that had been set aside as poorer tests. It grew a conducting nitride in 2 of 10 that did, and only from 450 °C. Of 28 that gave an oxide, another nitride or nothing, it wrongly grew the conductor in 11 (4 with that crowding), and nothing in 14. With O₂ or O₃ as the only co-reactant, all 12 processes of Co, Cu, Ni and W really gave oxides, but it gave the metal in 7. It was off by a mean 122 K (23% of the absolute temperature; +89 K with its sign) in 11 lowest reported temperatures of growth, most of all on the nitrides, against 79 K for guessing their median. In 11 temperatures of decomposition, many only bounds and none on Cu or Ni, it was off by 264 K (51%; +264 K), or 135 K (26%; +84 K) with graphite, against 66 K. Those figures count as 650 °C the 2 that didn't grow below that, and the 7 that didn't decompose (1 with graphite).", "Against the tabulated enthalpies of 26 whole reactions of 12 precursors (halides, carbonyls and RuO₄), for each molecule of precursor, the mean absolute error was 1.57 eV (47% of the mean size) in rev-vdW-DF2, 1.59 (47%) in r²SCAN+rVV10, 1.94 (57%) in optB88-vdW and 1.76 (52%) in RPBE. Every one was too far uphill in every method, so the methods' spread doesn't show this error. VASP repeated three of them in all but RPBE, and was a further 0.05 to 0.36 eV uphill (2% to 13% of the error). In rev-vdW-DF2, 93 differences between them of over 0.3 eV (5.1 on average) were 15% off, and 95% had the right sign. So rev-vdW-DF2 missed our pass mark (0.5 eV and 15%). For 3 that burn two precursors' ligands, the mean absolute error was 5.53 eV (8.9% of the mean size) in rev-vdW-DF2, 4.46 (7.1%) in r²SCAN+rVV10, 5.67 (9.1%) in optB88-vdW and 4.88 (7.8%) in RPBE. So rev-vdW-DF2 missed our pass mark (the same).", "Against 15 barriers of small molecules on Ru, Rh, Ir and NiAl, derived from measurements (three are those of functionals that match molecular beams, one of them RPBE), the mean absolute error was 0.41 eV (46% of the mean size) in rev-vdW-DF2, 0.50 (55%) in r²SCAN+rVV10, 0.35 (39%) in optB88-vdW and 0.16 (18%) in RPBE. On average rev-vdW-DF2 put the 7 from the gas 0.56 eV (77%) too low, the 5 splittings on the surface 0.29 eV (31%) too low and the 3 recombinations 0.28 eV (22%) too high. In rev-vdW-DF2, 29 differences between them of over 0.2 eV (0.87 on average) were 58% off, and 86% had the right sign. So rev-vdW-DF2 missed our pass mark (0.2 eV and 25%, with differences under 50% off and 85% right in sign). RPBE met it. Trends between faces are barely tested. No measured case had a halogen, a precursor or a large ligand, or was on Mo or a silicide.", "Against 9 binding energies of H, O and small molecules on Ru, Rh and Ir, derived from measurements, the mean absolute error was 0.33 eV (29% of the mean size) in rev-vdW-DF2, 0.49 (43%) in r²SCAN+rVV10, 0.33 (29%) in optB88-vdW and 0.29 (25%) in RPBE. In rev-vdW-DF2, all of them were too strong. RPBE's error is mostly that of NH₃ and two alkanes, which it binds too weakly or not at all. In rev-vdW-DF2, 7 differences between them of over 0.2 eV (0.61 on average) were 25% off, and 100% had the right sign. So rev-vdW-DF2 missed our pass mark (0.2 eV and 25%, with differences under 50% off and 85% right in sign). Trends between faces are barely tested. No measured case had a halogen, a precursor or a large ligand, or was on Mo or a compound."], "this_network": {"fragments": 96, "steps": {"with a saddle": 155, "with no saddle on their lowest proposed path": 2, "with an estimated top": 4, "dropped, since a fragment of theirs falls apart by itself": 1, "left out for want of a value": 1}, "layers": 13, "left_out": ["C2H5* → CH3* + CH2*"]}, "how_steps_are_given": "Each functional's list is the reaction energy and the barrier (electronic, in eV), and log10 of the rate constant per second at 200, 300 and 400 °C. All are for the bare face, and count from reactants that lie apart, so crowding changes them. A rate is the constant times each reactant's coverage, and a landing's is for one site at its dose's pressure. The bonds and the prefactor are rev-vdW-DF2's, and the prefactor goes with the electronic barrier at 300 °C. The lists of fastest steps rank only scissions, chosen transfers and desorption, and not additions or most other reverse steps, which may be faster.", "cycle": {"simulation": "rev-vdW-DF2's at 225 °C", "outcome": "self-limited growth", "its last cycle's balance for each Ir atom, to two figures, without traces but with side reactions, which an endless supply of gas can make huge": "Ir(C2H4)2Cp(g) + 3.9 H2(g) + 14 O2(g) → Ir(s) + 0.12 C2H4(g) + 8.8 CO2(g) + 10 H2O(g)", "route": "One closed route along that cycle's net flows, for one unit of Ir. Others run beside it, so its net reaction needn't be the balance. On balance this route takes up no H2.", "net": {"reaction": "Ir(C2H4)2Cp(g) + 49/4 O2(g) → Ir(s) + 9 CO2(g) + 13/2 H2O(g)", "electronic energy, and free energy at 200, 300 and 400 °C with each gas at 1 bar, in eV": {"rev-vdW-DF2": [-52.36, -53.23, -53.48, -53.74], "r²SCAN+rVV10": [-51.88, -52.74, -53.0, -53.26], "optB88-vdW": [-52.34, -53.2, -53.46, -53.72], "RPBE": [-51.36, -52.22, -52.48, -52.74]}, "agreement": "The functionals agree on the sign at 300 °C, where they differ by up to 1.00 eV, or 2% of its mean size.", "by_other_methods": {"about": "Enthalpy at 298 K, partly from measurement. The gases and the solid's free atoms are in each method, in Gaussians, with rev-vdW-DF2's vibrations. The atoms condense by their elements' measured enthalpies of sublimation (CRC Handbook, 2000), and a compound forms from its elements in rev-vdW-DF2. It has no spin–orbit coupling, whose lowering of a heavy atom would put deposition further downhill. No rate or simulation uses it. Against the tabulated enthalpies of 12 reductions of gaseous halides and oxides by H₂, the mean absolute error was 0.46 eV (20% of the mean size) in ωB97M-V, 0.55 (23%) in ωB97M(2) and 0.35 (15%) in CCSD(T). So ωB97M-V missed our pass mark (0.5 eV and 15%). On the 26 reactions by which the slabs' methods were checked, the mean absolute error was 0.72 eV (21% of the mean size) in ωB97M-V, 0.85 (25%) in ωB97M(2) and 0.32 (9.4%) in CCSD(T). On the 3 that burn ligands, the mean absolute error was 1.68 eV (2.7% of the mean size) in ωB97M-V, 1.68 (2.7%) in ωB97M(2) and 0.32 (2.1%) in CCSD(T) (on the 1 that gave a value). No scored case had Rh or Ir.", "enthalpy_at_25_°C_eV": {"CCSD(T)": -54.95, "ωB97M-V": -54.16, "ωB97M(2)": -53.67}}}, "doses": [{"dose": "Ir(C2H4)2Cp", "sum": "Ir(C2H4)2Cp(g) → Ir(s) + CHCHCCHCH* + CHCHCCH* + 3 H2(g)", "steps": [{"step": "Ir(C2H4)2Cp(g) → Ir(C2H4)2(Cp)*", "rev-vdW-DF2": [-1.6, 0.0, 3.7, 3.6, 3.6], "r²SCAN+rVV10": [-2.0, 0.0, 3.7, 3.6, 3.6], "optB88-vdW": [-1.54, 0.0, 3.7, 3.6, 3.6], "RPBE": [0.09, 0.09, -1.9, -1.6, -1.4]}, {"step": "Ir(C2H4)2(Cp)* → Ir(C2H4)2* + (Cp)*", "note": "Its top is the highest of several saddles.", "rev-vdW-DF2": [-4.13, 0.2, 10.4, 10.7, 10.9], "r²SCAN+rVV10": [-4.46, 0.2, 10.4, 10.7, 10.9], "optB88-vdW": [-4.04, 0.2, 10.4, 10.7, 10.9], "RPBE": [-3.4, 0.18, 10.6, 10.9, 11.1], "bonds_at_the_saddle": "Ir–C 2.59 Å", "log10_prefactor": 12.5}, {"step": "Ir(C2H4)2* → Ir(C2H4)* + C2H4*", "rev-vdW-DF2": [-0.24, 0.19, 10.7, 11.0, 11.3], "r²SCAN+rVV10": [-0.2, 0.2, 10.6, 10.9, 11.2], "optB88-vdW": [-0.28, 0.18, 10.9, 11.2, 11.4], "RPBE": [-0.37, 0.2, 10.6, 11.0, 11.2], "bonds_at_the_saddle": "Ir–C 2.99 Å", "log10_prefactor": 12.7}, {"step": "(Cp)* → CHCHCHCHCH*", "rev-vdW-DF2": [0.34, 0.94, 3.0, 4.7, 5.9], "r²SCAN+rVV10": [0.29, 0.91, 3.4, 5.0, 6.2], "optB88-vdW": [0.36, 0.99, 2.5, 4.3, 5.6], "RPBE": [0.38, 0.98, 2.6, 4.4, 5.6], "bonds_at_the_saddle": "C–C 1.98 Å", "log10_prefactor": 13.0}, {"step": "CHCHCHCHCH* → CHCHCCHCH* + H*", "note": "Its lowest proposed path had no saddle. Any further barrier is the height of a pose on that path over the lowest one.", "rev-vdW-DF2": [-0.85, 0.0, 13.0, 13.1, 13.1], "r²SCAN+rVV10": [-1.06, 0.0, 13.0, 13.1, 13.1], "optB88-vdW": [-0.8, 0.0, 13.0, 13.1, 13.1], "RPBE": [-0.77, 0.0, 13.0, 13.1, 13.1], "log10_prefactor": 13.1}, {"step": "Ir(C2H4)* → Ir* + C2H4*", "rev-vdW-DF2": [0.26, 5.0, 6.3, 7.2], "r²SCAN+rVV10": [0.28, 0.68, 5.1, 6.4, 7.2], "optB88-vdW": [0.24, 5.1, 6.3, 7.2], "RPBE": [0.52, 1.0, 1.7, 3.6, 4.8], "bonds_at_the_saddle": "Ir–C 3.28 Å", "log10_prefactor": 12.4}, {"step": "C2H4* → CH2CH* + H*", "times": "2", "rev-vdW-DF2": [-0.41, 0.29, 11.2, 11.4, 11.5], "r²SCAN+rVV10": [-0.57, 0.18, 12.3, 12.3, 12.3], "optB88-vdW": [-0.24, 0.45, 9.4, 10.0, 10.3], "RPBE": [-0.2, 0.47, 9.2, 9.8, 10.2], "bonds_at_the_saddle": "C–H 1.47 Å", "log10_prefactor": 13.9}, {"step": "CH2CH* → C2H2* + H*", "times": "2", "rev-vdW-DF2": [-0.76, 0.27, 10.6, 11.0, 11.4], "r²SCAN+rVV10": [-0.83, 0.22, 11.0, 11.4, 11.7], "optB88-vdW": [-0.77, 0.27, 10.5, 11.0, 11.3], "RPBE": [-0.74, 0.26, 10.6, 11.1, 11.4], "bonds_at_the_saddle": "C–H 1.44 Å", "log10_prefactor": 13.4}, {"step": "C2H2* → CHC* + H*", "rev-vdW-DF2": [0.21, 0.94, 4.5, 6.1, 7.2], "r²SCAN+rVV10": [0.11, 0.92, 4.7, 6.2, 7.3], "optB88-vdW": [0.27, 1.0, 3.9, 5.6, 6.8], "RPBE": [0.26, 0.98, 4.1, 5.7, 6.9], "bonds_at_the_saddle": "C–H 1.47 Å", "log10_prefactor": 14.3}, {"step": "C2H2* + CHC* → CHCHCCH*", "rev-vdW-DF2": [0.27, 1.47, -2.9, -0.2, 1.7], "r²SCAN+rVV10": [0.34, 1.57, -4.0, -1.0, 1.0], "optB88-vdW": [0.25, 1.46, -2.8, -0.1, 1.8], "RPBE": [0.29, 1.5, -3.2, -0.5, 1.5], "bonds_at_the_saddle": "C–C 1.99 Å", "log10_prefactor": 12.7}, {"step": "2 H* → H2*, with no saddle by assumption", "times": "3", "note": "Many starts of H2* fell apart as they relaxed on the learned potential PET-MAD, so the simulation lets it split and rejoin with no saddle, beside any path that has one. DFT didn't test that.", "reaction_energy_eV": {"rev-vdW-DF2": 1.24, "r²SCAN+rVV10": 1.51, "optB88-vdW": 1.13, "RPBE": 1.04}}, {"step": "H2* → H2(g)", "times": "3", "rev-vdW-DF2": [0.05, 0.05, 11.7, 11.6, 11.6], "r²SCAN+rVV10": [0.07, 0.07, 11.5, 11.5, 11.4], "optB88-vdW": [0.06, 0.06, 11.5, 11.5, 11.5], "RPBE": [-0.03, 0.0, 12.6, 12.3, 12.2], "log10_prefactor": 12.1}, {"step": "Ir* → Ir(s)", "reaction_energy_eV": {"rev-vdW-DF2": -0.85, "r²SCAN+rVV10": -0.91, "optB88-vdW": -0.74, "RPBE": -0.7}}]}, {"dose": "O2", "sum": "CHCHCCHCH* + CHCHCCH* + 49/4 O2(g) → 9 CO2(g) + 7/2 H2O(g) + 3 O*", "steps": [{"step": "O2(g) → O2*", "times": "49/4", "rev-vdW-DF2": [-2.0, 0.0, 5.2, 5.1, 5.1], "r²SCAN+rVV10": [-1.94, 0.0, 5.2, 5.1, 5.1], "optB88-vdW": [-2.02, 0.0, 5.2, 5.1, 5.1], "RPBE": [-1.32, 0.0, 5.2, 5.1, 5.1]}, {"step": "O2* → 2 O*, with no saddle by assumption", "times": "49/4", "note": "Many starts of O2* fell apart as they relaxed on the learned potential PET-MAD, so the simulation lets it split and rejoin with no saddle, beside any path that has one. DFT didn't test that.", "reaction_energy_eV": {"rev-vdW-DF2": -2.23, "r²SCAN+rVV10": -2.42, "optB88-vdW": -2.26, "RPBE": -2.06}}, {"step": "CHCHCCHCH* + O* → CHCHCCHC* + OH*", "rev-vdW-DF2": [0.41, 0.65, 7.2, 8.2, 8.9], "r²SCAN+rVV10": [0.36, 0.68, 6.9, 7.9, 8.6], "optB88-vdW": [0.44, 0.71, 6.5, 7.6, 8.4], "RPBE": [0.42, 0.74, 6.2, 7.4, 8.2], "bonds_at_the_saddle": "C–H 1.42 Å, H–O 1.22 Å", "log10_prefactor": 13.9}, {"step": "CHCHCCHC* + O* → CHCHCCHCO*", "rev-vdW-DF2": [-0.2, 0.89, 3.3, 5.0, 6.1], "r²SCAN+rVV10": [-0.11, 0.98, 2.4, 4.2, 5.5], "optB88-vdW": [-0.18, 0.92, 3.1, 4.7, 5.9], "RPBE": [-0.39, 0.9, 3.3, 4.9, 6.1], "bonds_at_the_saddle": "C–O 2.02 Å", "log10_prefactor": 12.8}, {"step": "CHCHCCHCO* → CHCHCCH* + CO*", "rev-vdW-DF2": [-0.98, 0.33, 9.8, 10.4, 10.8], "r²SCAN+rVV10": [-1.05, 0.32, 10.0, 10.5, 10.9], "optB88-vdW": [-1.0, 0.36, 9.5, 10.1, 10.6], "RPBE": [-1.15, 0.33, 9.8, 10.4, 10.8], "bonds_at_the_saddle": "C–C 1.85 Å", "log10_prefactor": 13.3}, {"step": "CHCHCCH* + O* → CHCHCCHO*", "times": "2", "rev-vdW-DF2": [0.0, 1.12, 1.0, 3.1, 4.6], "r²SCAN+rVV10": [-0.09, 1.17, 0.5, 2.7, 4.3], "optB88-vdW": [-0.01, 1.08, 1.5, 3.5, 5.0], "RPBE": [0.04, 1.14, 0.9, 3.0, 4.5], "bonds_at_the_saddle": "C–O 2.17 Å", "log10_prefactor": 13.0}, {"step": "CHCHCCHO* → CHCHCCO* + H*", "times": "2", "rev-vdW-DF2": [0.07, 0.73, 8.1, 9.2, 10.0], "r²SCAN+rVV10": [0.16, 0.89, 6.4, 7.8, 8.8], "optB88-vdW": [0.1, 0.74, 8.0, 9.1, 9.9], "RPBE": [-0.14, 0.48, 10.8, 11.5, 11.9], "bonds_at_the_saddle": "C–H 1.58 Å", "log10_prefactor": 15.6}, {"step": "CHCHCCO* → CHCHC* + CO*", "times": "2", "rev-vdW-DF2": [-0.62, 0.45, 8.8, 9.7, 10.2], "r²SCAN+rVV10": [-0.75, 0.41, 9.2, 10.0, 10.5], "optB88-vdW": [-0.68, 0.44, 9.0, 9.8, 10.3], "RPBE": [-0.78, 0.45, 8.9, 9.7, 10.2], "bonds_at_the_saddle": "C–C 1.94 Å", "log10_prefactor": 13.6}, {"step": "CHCHC* + O* → CHCHCO*", "times": "2", "rev-vdW-DF2": [-0.12, 0.76, 4.9, 6.2, 7.2], "r²SCAN+rVV10": [-0.05, 0.88, 3.6, 5.2, 6.3], "optB88-vdW": [-0.09, 0.78, 4.6, 6.0, 7.0], "RPBE": [-0.29, 0.82, 4.2, 5.7, 6.8], "bonds_at_the_saddle": "C–O 2.00 Å", "log10_prefactor": 12.9}, {"step": "CHCHCO* → C2H2* + CO*", "times": "2", "rev-vdW-DF2": [-1.49, 0.05, 12.3, 12.4, 12.5], "r²SCAN+rVV10": [-1.59, 0.04, 12.5, 12.6, 12.6], "optB88-vdW": [-1.53, 0.07, 12.2, 12.3, 12.3], "RPBE": [-1.63, 0.05, 12.3, 12.4, 12.5], "bonds_at_the_saddle": "C–C 1.70 Å", "log10_prefactor": 12.9}, {"step": "C2H2* + O* → CHCHO*", "times": "2", "rev-vdW-DF2": [0.42, 1.32, -1.3, 1.1, 2.9], "r²SCAN+rVV10": [0.38, 1.36, -1.8, 0.8, 2.6], "optB88-vdW": [0.41, 1.33, -1.4, 1.1, 2.8], "RPBE": [0.44, 1.35, -1.7, 0.8, 2.6], "bonds_at_the_saddle": "C–O 1.91 Å", "log10_prefactor": 12.7}, {"step": "CHCHO* → HCO* + CH*", "times": "2", "rev-vdW-DF2": [-0.62, 1.0, 3.1, 4.8, 6.1], "r²SCAN+rVV10": [-0.67, 1.11, 1.9, 3.9, 5.3], "optB88-vdW": [-0.52, 1.01, 3.0, 4.8, 6.1], "RPBE": [-0.6, 0.88, 4.4, 5.9, 7.0], "bonds_at_the_saddle": "C–C 1.88 Å", "log10_prefactor": 13.7}, {"step": "HCO* → CO* + H*", "times": "4", "rev-vdW-DF2": [-0.87, 0.71, 7.1, 8.4, 9.3], "r²SCAN+rVV10": [-0.95, 0.84, 5.7, 7.2, 8.3], "optB88-vdW": [-0.91, 0.65, 7.7, 8.9, 9.7], "RPBE": [-1.19, 0.41, 10.3, 11.0, 11.5], "bonds_at_the_saddle": "C–H 1.17 Å", "log10_prefactor": 14.6}, {"step": "CO* + O* → CO2*", "times": "9", "rev-vdW-DF2": [0.86, 0.95, 2.3, 4.0, 5.2], "r²SCAN+rVV10": [0.84, 1.04, 1.4, 3.3, 4.6], "optB88-vdW": [0.95, 1.0, 1.4, 3.2, 4.5], "RPBE": [1.14, 1.14, -0.6, 1.6, 3.1], "bonds_at_the_saddle": "C–O 1.71 Å", "log10_prefactor": 12.4}, {"step": "CO2* → CO2(g)", "times": "9", "rev-vdW-DF2": [0.3, 0.3, 13.0, 13.1, 13.1], "r²SCAN+rVV10": [0.59, 0.59, 10.5, 11.6, 12.3], "optB88-vdW": [0.24, 0.24, 13.0, 13.1, 13.1], "RPBE": [-0.64, 0.0, 13.0, 13.1, 13.1], "log10_prefactor": 15.7}, {"step": "CH* + O* → HCO*", "times": "2", "rev-vdW-DF2": [0.26, 0.91, 2.9, 4.6, 5.8], "r²SCAN+rVV10": [0.32, 1.0, 1.9, 3.8, 5.1], "optB88-vdW": [0.23, 0.84, 3.7, 5.2, 6.3], "RPBE": [0.28, 0.93, 2.7, 4.4, 5.7], "bonds_at_the_saddle": "C–O 1.99 Å", "log10_prefactor": 12.6}, {"step": "2 OH* → H2O* + O*", "times": "7/2", "rev-vdW-DF2": [0.47, 0.47, 9.8, 10.8, 11.4], "r²SCAN+rVV10": [0.59, 0.59, 8.5, 9.7, 10.6], "optB88-vdW": [0.47, 0.47, 9.8, 10.8, 11.3], "RPBE": [0.35, 0.35, 10.9, 11.2, 11.5], "bonds_at_the_saddle": "O–H 1.22 Å, H–O 1.22 Å", "log10_prefactor": 14.9}, {"step": "H2O* → H2O(g)", "times": "7/2", "rev-vdW-DF2": [0.56, 0.56, 9.5, 10.3, 10.9], "r²SCAN+rVV10": [0.72, 0.72, 7.8, 9.0, 9.7], "optB88-vdW": [0.56, 0.56, 9.5, 10.3, 10.9], "RPBE": [0.14, 0.14, 13.0, 13.1, 13.1], "log10_prefactor": 15.3}, {"step": "H* + O* → OH*", "times": "6", "rev-vdW-DF2": [-0.02, 0.82, 5.0, 6.5, 7.5], "r²SCAN+rVV10": [-0.02, 0.93, 3.8, 5.5, 6.7], "optB88-vdW": [-0.04, 0.86, 4.6, 6.1, 7.2], "RPBE": [-0.07, 0.84, 4.8, 6.2, 7.3], "bonds_at_the_saddle": "O–H 1.40 Å", "log10_prefactor": 13.6}]}, {"dose": "H2", "sum": "3 H2(g) + 3 O* → 3 H2O(g)", "steps": [{"step": "H2(g) → H2*", "times": "3", "rev-vdW-DF2": [-0.05, 0.0, 5.8, 5.7, 5.7], "r²SCAN+rVV10": [-0.07, 0.0, 5.8, 5.7, 5.7], "optB88-vdW": [-0.06, 0.0, 5.8, 5.7, 5.7], "RPBE": [0.03, 0.03, 5.8, 5.7, 5.7]}, {"step": "H2* → 2 H*, with no saddle by assumption", "times": "3", "note": "Many starts of H2* fell apart as they relaxed on the learned potential PET-MAD, so the simulation lets it split and rejoin with no saddle, beside any path that has one. DFT didn't test that.", "reaction_energy_eV": {"rev-vdW-DF2": -1.24, "r²SCAN+rVV10": -1.51, "optB88-vdW": -1.13, "RPBE": -1.04}}, {"step": "H* + O* → OH*", "times": "6", "values": "as above"}, {"step": "2 OH* → H2O* + O*", "times": "3", "values": "as above"}, {"step": "H2O* → H2O(g)", "times": "3", "values": "as above"}]}]}, "competing_reactions": {"fastest_steps_of_each_reactant_and_ligand": {"Ir(C2H4)2(Cp)*": [{"step": "Ir(C2H4)2(Cp)* + O* → Ir(cyclo[CCHCHCHCH])(C2H4)2* + OH*", "note": "Its top is the highest of several saddles.", "rev-vdW-DF2": [-3.51, 0.2, 11.6, 11.7, 11.8], "r²SCAN+rVV10": [-3.83, 0.2, 11.6, 11.7, 11.8], "optB88-vdW": [-3.36, 0.23, 11.2, 11.4, 11.5], "RPBE": [-2.63, 0.37, 9.8, 10.2, 10.5], "bonds_at_the_saddle": "C–H 1.34 Å, H–O 1.36 Å", "log10_prefactor": 13.5}, {"step": "Ir(C2H4)2(Cp)* → Ir(C2H4)2* + (Cp)*", "values": "as above"}, {"step": "Ir(C2H4)2(Cp)* + O* → Ir(C2H4)2* + cyclo[CH(O)CHCHCHCH]*", "note": "Its top isn't a converged saddle, but is held where a learned potential's was.", "rev-vdW-DF2": [-3.36, 0.28, 8.8, 9.3, 9.7], "r²SCAN+rVV10": [-3.7, 0.27, 9.0, 9.5, 9.8], "optB88-vdW": [-3.27, 0.29, 8.7, 9.2, 9.6], "RPBE": [-2.59, 0.31, 8.5, 9.1, 9.5], "log10_prefactor": 11.8}, {"step": "Ir(C2H4)2(Cp)* → Ir(C2H4)2Cp(g)", "rev-vdW-DF2": [1.6, 1.6, 0.5, 3.5, 5.5], "r²SCAN+rVV10": [2.0, 2.0, -3.7, 0.0, 2.5], "optB88-vdW": [1.54, 1.54, 1.2, 4.0, 5.9], "RPBE": [-0.09, 0.0, 13.0, 13.1, 13.1], "log10_prefactor": 17.6}], "O2*": [{"step": "O2* → 2 O*", "rev-vdW-DF2": [-2.23, 0.08, 12.4, 12.5, 12.6], "r²SCAN+rVV10": [-2.42, 0.14, 11.7, 11.9, 12.1], "optB88-vdW": [-2.26, 0.06, 12.6, 12.7, 12.8], "RPBE": [-2.06, 0.08, 12.3, 12.5, 12.6], "bonds_at_the_saddle": "O–O 1.61 Å", "log10_prefactor": 13.2}, {"step": "O2* → O2(g)", "rev-vdW-DF2": [2.0, 2.0, -4.0, -0.4, 2.1], "r²SCAN+rVV10": [1.94, 1.94, -3.5, 0.0, 2.5], "optB88-vdW": [2.02, 2.02, -4.3, -0.6, 1.9], "RPBE": [1.32, 1.32, 3.2, 5.5, 7.1], "log10_prefactor": 17.1}], "H2*": [{"step": "H2* → 2 H*, with no saddle by assumption", "values": "as above"}, {"step": "H2* → H2(g)", "values": "as above"}], "C2H4*": [{"step": "C2H4* → CH2CH* + H*", "values": "as above"}, {"step": "C2H4* + O* → CH2CH* + OH*", "rev-vdW-DF2": [-0.43, 0.93, 3.7, 5.2, 6.3], "r²SCAN+rVV10": [-0.58, 0.89, 4.1, 5.5, 6.5], "optB88-vdW": [-0.28, 1.02, 2.7, 4.4, 5.6], "RPBE": [-0.28, 1.07, 2.2, 4.0, 5.2], "bonds_at_the_saddle": "C–H 1.38 Å, H–O 1.23 Å", "log10_prefactor": 13.4}, {"step": "C2H4* → 2 CH2*", "rev-vdW-DF2": [-0.02, 1.13, 1.7, 3.7, 5.1], "r²SCAN+rVV10": [-0.1, 1.11, 2.0, 3.9, 5.3], "optB88-vdW": [0.02, 1.21, 1.0, 3.1, 4.6], "RPBE": [0.04, 1.25, 0.5, 2.7, 4.2], "bonds_at_the_saddle": "C–C 1.98 Å", "log10_prefactor": 13.7}, {"step": "C2H4* → C2H4(g)", "rev-vdW-DF2": [1.68, 1.68, -0.7, 2.3, 4.4], "r²SCAN+rVV10": [1.92, 1.92, -3.2, 0.2, 2.6], "optB88-vdW": [1.63, 1.63, -0.1, 2.8, 4.8], "RPBE": [0.92, 0.92, 7.4, 9.0, 10.1], "log10_prefactor": 17.1}], "(Cp)*": [{"step": "(Cp)* → CHCHCHCHCH*", "values": "as above"}, {"step": "(Cp)* + O* → cyclo[CCHCHCHCH]* + OH*", "rev-vdW-DF2": [0.54, 1.08, 1.6, 3.5, 4.8], "r²SCAN+rVV10": [0.5, 1.09, 1.6, 3.5, 4.8], "optB88-vdW": [0.56, 1.14, 1.0, 3.0, 4.4], "RPBE": [0.55, 1.15, 0.9, 2.9, 4.3], "bonds_at_the_saddle": "C–H 1.71 Å, H–O 1.05 Å", "log10_prefactor": 13.0}, {"step": "(Cp)* → cyclo[CCHCHCHCH]* + H*", "rev-vdW-DF2": [0.57, 1.29, 1.0, 3.2, 4.8], "r²SCAN+rVV10": [0.51, 1.31, 0.8, 3.0, 4.6], "optB88-vdW": [0.6, 1.32, 0.7, 2.9, 4.5], "RPBE": [0.62, 1.33, 0.7, 2.9, 4.5], "bonds_at_the_saddle": "C–H 1.62 Å", "log10_prefactor": 14.6}]}, "the_precursor_alone": {"about": "One dose and purge of the precursor on the clean face at 400 °C, in rev-vdW-DF2's simulation.", "gases_given_off_less_taken_up_per_nm2": {"H2(g)": 6.9, "Ir(C2H4)2Cp(g)": -1.6, "C2H4(g)": 0.12}, "left_on_each_nm2": {"CHCCHC*": 2.9, "C*": 2.1}, "one_of_its_routes": "Ir(C2H4)2Cp(g) → Ir(s) + 2 CHCCHC* + 9/2 H2(g) + C*", "steps": [{"step": "Ir(C2H4)2Cp(g) → Ir(C2H4)2(Cp)*", "values": "as above"}, {"step": "Ir(C2H4)2(Cp)* → Ir(C2H4)2* + (Cp)*", "values": "as above"}, {"step": "Ir(C2H4)2* → Ir(C2H4)* + C2H4*", "values": "as above"}, {"step": "(Cp)* → CHCHCHCHCH*", "values": "as above"}, {"step": "CHCHCHCHCH* → CHCHCCHCH* + H*", "values": "as above"}, {"step": "CHCHCCHCH* → CHCHCCHC* + H*", "rev-vdW-DF2": [0.44, 1.2, 1.8, 3.9, 5.3], "r²SCAN+rVV10": [0.37, 1.21, 1.7, 3.8, 5.2], "optB88-vdW": [0.48, 1.25, 1.3, 3.4, 4.9], "RPBE": [0.5, 1.24, 1.3, 3.4, 4.9], "bonds_at_the_saddle": "C–H 1.46 Å", "log10_prefactor": 14.4}, {"step": "CHCHCCHC* → CHCCHC* + CH*", "rev-vdW-DF2": [-0.4, 1.25, 0.4, 2.7, 4.2], "r²SCAN+rVV10": [-0.44, 1.28, 0.2, 2.5, 4.1], "optB88-vdW": [-0.26, 1.3, -0.1, 2.2, 3.9], "RPBE": [-0.42, 1.24, 0.6, 2.8, 4.4], "bonds_at_the_saddle": "C–C 2.03 Å", "log10_prefactor": 13.7}, {"step": "Ir(C2H4)* → Ir* + C2H4*", "values": "as above"}, {"step": "C2H4* → CH2CH* + H*", "times": "2", "values": "as above"}, {"step": "CH2CH* → C2H2* + H*", "times": "2", "values": "as above"}, {"step": "C2H2* → CHC* + H*", "times": "2", "values": "as above"}, {"step": "2 CHC* → CHCCHC*", "rev-vdW-DF2": [0.23, 1.59, -4.1, -1.1, 1.0], "r²SCAN+rVV10": [0.32, 1.7, -5.3, -2.1, 0.1], "optB88-vdW": [0.22, 1.63, -4.5, -1.5, 0.7], "RPBE": [0.25, 1.61, -4.2, -1.2, 0.9], "bonds_at_the_saddle": "C–C 1.84 Å", "log10_prefactor": 12.9}, {"step": "CH* → C* + H*", "rev-vdW-DF2": [0.09, 1.03, 3.5, 5.2, 6.5], "r²SCAN+rVV10": [0.01, 1.06, 3.3, 5.0, 6.3], "optB88-vdW": [0.13, 1.09, 2.9, 4.8, 6.1], "RPBE": [0.14, 1.08, 3.0, 4.8, 6.1], "bonds_at_the_saddle": "C–H 1.46 Å", "log10_prefactor": 14.3}, {"step": "2 H* → H2*, with no saddle by assumption", "times": "9/2", "values": "as above"}, {"step": "H2* → H2(g)", "times": "9/2", "values": "as above"}, {"step": "Ir* → Ir(s)", "values": "as above"}]}, "by_thermodynamics": {"about": "Each reactant's most favourable overall reaction by itself or with the film, whatever its rate, among the calculated solids and this network's gases, by rev-vdW-DF2's free energy at 300 °C.", "Ir(C2H4)2Cp": {"reaction": "Ir(C2H4)2Cp(g) → Ir(s) + 23/4 C(s) + 13/4 CH4(g)", "electronic energy, and free energy at 200, 300 and 400 °C with each gas at 1 bar, in eV": {"rev-vdW-DF2": [-5.13, -6.44, -6.68, -6.92], "r²SCAN+rVV10": [-5.27, -6.58, -6.82, -7.06], "optB88-vdW": [-5.21, -6.52, -6.77, -7.0], "RPBE": [-4.32, -5.63, -5.88, -6.11]}, "agreement": "The functionals agree on the sign at 300 °C, where they differ by up to 0.94 eV, or 14% of its mean size."}, "O2": {"reaction": "Ir(s) + O2(g) → IrO2(s)", "electronic energy, and free energy at 200, 300 and 400 °C with each gas at 1 bar, in eV": {"rev-vdW-DF2": [-2.81, -1.81, -1.61, -1.41], "r²SCAN+rVV10": [-2.98, -1.98, -1.78, -1.58], "optB88-vdW": [-3.06, -2.06, -1.87, -1.67], "RPBE": [-1.8, -0.8, -0.61, -0.41]}, "agreement": "The functionals agree on the sign at 300 °C, where they differ by up to 1.26 eV, or 86% of its mean size."}, "H2": "none"}, "decomposition_in_the_gas": {"method": "Single points in Gaussian bases in our DFT code, on PBE0-D3(BJ) structures, for the single steps that a search with the learned potential OrbMol-v2 found likeliest. Saddles have transition-state theory's rates, and bonds that break without one a ceiling, from rejoining at every collision. The rates are for 10 Pa of the vapour in 100 Pa of N2, and are forward ones alone, so less is lost where the products rejoin. Surfaces, chains and routes of several steps aren't counted, and can be far faster. Against 5 measured rates of silanes' and aluminium alkyls' eliminations at high pressure, the rates were off by a mean factor of 18.1 in ωB97M-V, 19.8 in PBE0-D3(BJ) and 86.0 in r²SCAN-D4. As free-energy barriers, in ωB97M-V, 8 differences between them of over 0.2 eV (0.68 on average) were 29% off, and 100% had the right sign. So ωB97M-V missed our pass mark (tenfold, with differences under 50% off and 85% right in sign). No transition metal's rate was checked, nor the slowing at low pressure. These rates aren't in the simulation.", "Ir(C2H4)2Cp": {"fastest_at_400_°C": "Ir(C2H4)2Cp → Ir(C2H4)Cp + C2H4", "log10 of a ceiling on the calculated channels' forward rate per second at 200, 300 and 400 °C": {"ωB97M-V": [-3.6, 0.2, 2.9], "PBE0-D3(BJ)": [-4.6, -0.6, 2.2], "r²SCAN-D4": [-4.5, -0.5, 2.4], "ωB97M(2)": [-5.3, -1.1, 1.8], "CCSD(T)": [-4.0, -0.1, 2.7]}}, "O2": {"fastest_at_400_°C": "O2 → 2 O", "log10 of a ceiling on the calculated channels' forward rate per second at 200, 300 and 400 °C": {"ωB97M-V": [-48.3, -38.7, -32.0], "PBE0-D3(BJ)": [-49.1, -39.4, -32.5], "r²SCAN-D4": [-51.4, -41.2, -34.1], "ωB97M(2)": [-47.9, -38.4, -31.7], "CCSD(T)": [-45.8, -36.6, -30.2]}}, "H2": {"fastest_at_400_°C": "H2 → 2 H", "log10 of a ceiling on the calculated channels' forward rate per second at 200, 300 and 400 °C": {"ωB97M-V": [-39.8, -31.6, -25.8], "PBE0-D3(BJ)": [-38.0, -30.1, -24.5], "r²SCAN-D4": [-39.4, -31.3, -25.6], "ωB97M(2)": [-39.8, -31.6, -25.8], "CCSD(T)": [-40.2, -31.9, -26.1]}}}}, "simulated_growth": {"about": "Simulated every 25 °C. Growth is the metal's atoms a nm² in the last cycle, and counts from 0.15. It's unlimited, as in chemical vapour deposition, if it's over 30 or if a dose of the precursor by itself still deposits over a quarter as much after 200 to 1,900 s of it, on the shared steps, which lack any traps or routes that this cycle's add. That deposit may then still be changing, by tenfold or more. What one reactant deposits otherwise is named at about that share, and etching is a net loss of the metal. Such rates assume an endless supply of gas. Self-limited growth needn't be saturated, since the cycle may clear the residues that stop a reactant by itself. A window is where growth is self-limited, the metal's share of the deposit is within 9 at.% of the film's, the precursor doesn't go on depositing with its residues, and no foreign solid is named. One is named only if it's favoured at the end of every dose (in unlimited growth, of the precursor's), among the elements and the incomplete set of compounds, nearly all binary, that were calculated. The face also has to hold over one atom a nm² of each of its foreign elements, even if only in whole ligands, so a solid may be favoured within a window too. Of several, the one that gains most for each of its atoms is named, though another may be more stable. Where the cycles swing, and no solid passes that test in all of them, one that passes it in over half of them is named. All four functionals put every checked deposition from a halide, a carbonyl or RuO4 too far uphill, by about half of its enthalpy's mean size, so a lack of growth, or etching, may be false even where they agree.", "doubt": "The precursor's carbon has no sink in the model's main runs, so any that stays shuts the face, and limits the growth by assumption. A lack of deposition by the precursor alone, or a window's upper end, is therefore no sign that it's stable. In the other limit, if its carbon can also become graphite with no barrier, which may be too easy, the precursor alone first goes on depositing at 250 °C in rev-vdW-DF2. Only bare C atoms and chains become graphite, so any other fragments can jam the face, and delay that by over 100 K. IrO2 or IrO3 leaves as fast as its vapour pressure in the model allows at 325 to 650 °C in rev-vdW-DF2; 500 to 650 °C in r²SCAN+rVV10; 350 to 650 °C in optB88-vdW. That rate is an upper bound, and the pressure can be several powers of ten off, so any etching, onset or end of growth there is unsure. Up to 400 °C the film is etched as IrO3 in only some functionals (400 °C in rev-vdW-DF2; 400 °C in optB88-vdW; 50 to 400 °C in RPBE), so that may be their error. At 50 °C that gas's vapour pressure is about 1e-21 Pa in rev-vdW-DF2, 1e-30 Pa in r²SCAN+rVV10, 1e-22 Pa in optB88-vdW and 1e2 Pa in RPBE.", "rev-vdW-DF2": {"outcomes": {"50 °C": "no growth of Ir", "75 to 350 °C": "self-limited growth", "375 °C": "no growth of Ir", "400 to 650 °C": "etching"}, "°C": [100, 150, 200, 250, 300, 350, 400], "Ir in a cycle": [1.7, 1.7, 1.9, 1.9, 1.8, 1.2, -5.2], "Ir from the precursor alone, with no sink for its carbon": [0, 0, 0, 0, 0, 0, 0], "Ir from the precursor alone, if its residues can form solids, and its carbon graphite, with no barrier": [0, 0, 0, 2.5, 4.5, 17, 370], "C left in broken ligands by its first dose": [15, 16, 16, 17, 16, 15, 14], "at_50_°C_where_the_cycles_give_no_growth": {"left_on_each_nm2": {"H*": 13, "CHCHO*": 3.4, "C2H2*": 2.1, "IrO*": 0.46}, "most_limiting_step": "Ir(C2H4)2(Cp)* → Ir(C2H4)2* + (Cp)*, in the dose and purge of Ir(C2H4)2Cp. Its barrier on the bare face is 0.20 eV. Made ten times faster both ways, it raises the growth a few cycles later from 0.15 to 0.23, the most of 38 tried that pile up no residue. Over the last 20 of 200 more cycles the mean growth is 0.23 with that haste, and 0.15 without."}}, "r²SCAN+rVV10": {"outcomes": {"50 °C": "no growth of Ir", "75 to 550 °C": "self-limited growth", "575 to 650 °C": "etching"}, "°C": [100, 150, 200, 250, 300, 350, 400], "Ir in a cycle": [0.56, 1.7, 1.9, 1.9, 1.9, 1.8, 1.7], "Ir from the precursor alone, with no sink for its carbon": [0, 0, 0, 0, 0, 0, 0], "Ir from the precursor alone, if its residues can form solids, and its carbon graphite, with no barrier": [0, 0, 0, 0.0057, 3.1, 6.5, 45], "where_the_layer_swings_from_cycle_to_cycle_so_that_the_last_ones'_mean_is_given": "100 °C", "C left in broken ligands by its first dose": [15, 16, 16, 17, 17, 16, 15], "at_50_°C_where_the_cycles_give_no_growth": {"left_on_each_nm2": {"H*": 14, "CHCHO*": 5.1, "C2H2*": 0.55}, "most_limiting_step": "Ir(C2H4)2(Cp)* → Ir(C2H4)2* + (Cp)*, in the dose and purge of Ir(C2H4)2Cp. Its barrier on the bare face is 0.20 eV. Made ten times faster both ways, it raises the growth a few cycles later from 0.037 to 0.058, the most of 35 tried that pile up no residue. Over the last 20 of 200 more cycles the mean growth is 0.058 with that haste, and 0.037 without."}}, "optB88-vdW": {"outcomes": {"50 to 375 °C": "self-limited growth", "400 to 650 °C": "etching"}, "°C": [100, 150, 200, 250, 300, 350, 400], "Ir in a cycle": [1.8, 1.8, 2.0, 2.0, 1.8, 1.5, -0.58], "Ir from the precursor alone, with no sink for its carbon": [0, 0, 0, 0, 0, 0, 0], "Ir from the precursor alone, if its residues can form solids, and its carbon graphite, with no barrier": [0, 0, 0, 2.7, 4.3, 8.3, 140], "C left in broken ligands by its first dose": [15, 16, 16, 16, 16, 14, 14]}, "RPBE": {"outcomes": {"50 to 650 °C": "etching"}, "°C": [100, 150, 200, 250, 300, 350, 400], "Ir in a cycle": [-20000, -13000000, -12000000, -10000000, -8800000, -7600000, -6500000], "Ir from the precursor alone, with no sink for its carbon": [0, 0, 0, 0, 0, 0, 0], "Ir from the precursor alone, if its residues can form solids, and its carbon graphite, with no barrier": [0, 0, 0, 0, 0, 0, 0], "C left in broken ligands by its first dose": [0, 0.007, 0.013, 0.023, 0.036, 0.052, 0.07]}, "rev-vdW-DF2, if every adsorbate crowds every other": {"50 to 250 °C": "self-limited growth", "275 to 300 °C": "self-limited growth, with solid C favoured", "325 to 350 °C": "self-limited growth", "375 to 650 °C": "etching"}}, "one_simulated_cycle": {"about": "Cycle 3 of rev-vdW-DF2's simulation at 225 °C, on each nm². Only the largest amounts are given.", "doses": [{"dose": "Ir(C2H4)2Cp", "gases_given_off_less_taken_up": {"H2(g)": 6.1, "Ir(C2H4)2Cp(g)": -1.9, "C2H4(g)": 0.23}, "left_after_its_purge": {"CHCHCCHCH*": 1.4, "CHCHCCH*": 0.96, "CHCCHC*": 0.86, "CHCHCCHC*": 0.43, "H*": 0.051}}, {"dose": "O2", "gases_given_off_less_taken_up": {"O2(g)": -26, "CO2(g)": 17, "H2O(g)": 5.8}, "left_after_its_purge": {"O*": 13}}, {"dose": "H2", "gases_given_off_less_taken_up": {"H2(g)": -13, "H2O(g)": 13}, "left_after_its_purge": {}}]}, "simulated_window_up_to_400_°C": {"rev-vdW-DF2": "75 to 350 °C", "r²SCAN+rVV10": "75 to 400 °C", "optB88-vdW": "50 to 375 °C", "RPBE": "none", "agreement": "The functionals disagree on whether there is one.", "rev-vdW-DF2, if every adsorbate crowds every other": "50 to 250 and 325 to 350 °C", "rev-vdW-DF2, if the steps whose tops weren't found have no barrier": "75 to 350 °C", "what the precursor's own deposition leaves of each window if its carbon can also become graphite with no barrier": {"rev-vdW-DF2": "75 to 225 °C", "r²SCAN+rVV10": "75 to 275 °C", "optB88-vdW": "50 to 225 °C"}, "caveat": "Within rev-vdW-DF2's window, a long dose of the precursor by itself favours solid C. It might go on decomposing on that solid, which the model can't show, so a real window may end far lower.", "solids_within_a_cycle": "At 225 °C rev-vdW-DF2 favours solid C after Ir(C2H4)2Cp, by 0.74 eV an atom; and IrO2 after O2, by 0.49 eV an atom. The model keeps such atoms on top, for another dose to remove, so a real film may be less pure, or that solid."}}